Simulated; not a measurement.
{"formula": "TaRhGa2", "space_group": "P4/mmm", "property": "electric field gradients and quadrupole couplings", "method": {"name": "r²SCAN", "program": "dft", "known_error": "In our tests on 74 crystals, 83 quadrupole couplings of various elements lay typically 10% from the measured ones, and within 25% four times in five, though small ones can be far off."}, "notes": ["The gradients are for atoms at rest. Vzz is the tensor's principal value of largest size. A coupling is the size of eQVzz/h, for the isotope's tabulated quadrupole moment Q (Stone, IAEA, INDC(NDS)-0833, 2021).", "Spin–orbit coupling is left out, which can move the gradients at and beside Ta. In our tests it moved some heavy elements' by next to nothing, and Bi's in Bi₂Se₃ by over half."], "caution": "Some of these results are doubtful; see the notes after them.", "structure": {"cell": {"a": 2.951, "c": 6.83}, "sites": [["Ta", "1a", 0, 0, 0], ["Rh", "1b", 0, 0, 0.5], ["Ga", "2h", 0.5, 0.5, 0.2773]], "relaxed_in": "r²SCAN", "starting_structure": "a calculated one from the Alexandria database"}, "values": {"sites": {"Ta": {"Vzz_1e21_V_per_m2": 18.4, "asymmetry": 0.0, "isotope": "181Ta", "quadrupole_coupling_size_MHz": 1412, "highest_NQR_line_MHz": 303}, "Rh": {"Vzz_1e21_V_per_m2": 5.28, "asymmetry": 0.0}, "Ga": {"Vzz_1e21_V_per_m2": -3.98, "asymmetry": 0.0, "Vzz_axis": "along c", "isotope": "69Ga", "quadrupole_coupling_size_MHz": 16.5, "highest_NQR_line_MHz": 8.23}}}, "ground_state": {"method": "r²SCAN", "program": "dft", "energy_above_hull_meV_per_atom": 104, "magnetic_order": "none"}, "notes_on_the_results": {"notes": ["By Löwdin's projections, Ga's p orbital along the axis of Vzz holds 0.81 electrons, and the two across it 0.73 each on average. These counts move charge from anions to cations, so they compare only between sites with like neighbours, and to about 0.03 electron. In our tests an imbalance of under 0.2 electron followed the gradient poorly.", "At Ta and Rh, a coarser mesh of k-points may change the gradient by up to a quarter, or by 0.04 × 10²¹ V/m² where it is small."]}, "run_times": {"this_property": ["r²SCAN single point with electric field gradients (4 atoms, 17,248 k-points): 16 s on 16 vCPUs (Intel Xeon).", "r²SCAN single point with electric field gradients (4 atoms, 6,400 k-points): 16 s on 4 vCPUs (AMD EPYC).", "r²SCAN single point (4 atoms, 3,388 k-points): 31 s on 4 vCPUs (Intel Xeon).", "Together these used 7.4 vCPU-minutes."]}}